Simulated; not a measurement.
{"formula": "Pd3Sn", "space_group": "Pm-3m", "property": "relaxed structure and ground state", "method": {"name": "SCAN", "program": "VASP 6.6.1", "in_general": "The crystal is relaxed with density functional theory in VASP, a plane-wave PAW code, using SCAN, a meta-GGA functional, with spin. DFT starts from a learned potential's guess (PET-MAD or PET-OMat) where that lies near the starting structure, and from the starting structure too where the guess goes far. A few collinear magnetic orders are tried wherever a moment survives, and the relaxation keeps the starting symmetry unless such an order lowers it. All this is at 0 K, for perfectly ordered crystals, without zero-point energy, spin–orbit coupling, a Hubbard U or long-range dispersion forces. VASP gives the energies, forces and stresses, and our own optimiser moves the atoms and the cell, with the stress corrected for the finite cutoff."}, "structure": {"cell": {"a": 3.987}, "sites": [["Pd", "3c", 0, 0.5, 0.5], ["Sn", "1a", 0, 0, 0]], "relaxed_in": "SCAN", "starting_structure": "a measured one from the Crystallography Open Database", "before_relaxation": {"space_group": "Pm-3m", "cell": {"a": 3.967}, "sites": [["Pd", "3c", 0, 0.5, 0.5], ["Sn", "1a", 0, 0, 0]]}}, "values": {"volume_Å3_per_atom": 15.85, "density_g_per_cm3": 11.47, "formation_energy_eV_per_atom": -0.485, "band_gap_eV": 0.0, "magnetic_order": "none"}, "measured": ["Measured at an unlisted temperature: a = 3.967 Å (Shelton et al., The Canadian Mineralogist 19, 599, 1981; COD 9004160). The relaxed volume is 1.5% larger."], "notes_on_the_results": {"notes": ["Relaxed Pd₃Sn: space group Pm-3m, 4 atoms in the primitive cell, 15.85 Å³ per atom, 11.47 g/cm³", "Neighbours: Pd has 8 Pd at 2.82 Å and 4 Sn at 2.82 Å [cuboctahedron]. Sn has 12 Pd at 2.82 Å [cuboctahedron]. The shortest Sn–Sn distance is 3.99 Å.", "Formation energy: −0.485 eV per atom, from fcc Pd (space group Fm-3m, ferromagnetic in SCAN, unlike the real metal) and grey Sn (space group Fd-3m).", "Magnetism: no moments. No lower state came from starting with parallel spins.", "Band gap (SCAN): none, as the valence and conduction bands overlap, by at least 0.58 eV. The density of states at the Fermi level, averaged over about 0.1 eV, is 0.22 per eV per atom."]}, "run_times": {"this_calculation": ["VASP, SCAN single point, 3 runs (4 atoms, light settings): from 46 s (500 k-points) to 91 s (500 k-points, spin-polarised) on 4 vCPUs (AMD EPYC), summing to 3.5 min.", "The learned potential PET-OMat, finite-difference Hessian to precondition DFT's relaxation, 2 runs (4 atoms): 7 s each on 4 vCPUs (AMD EPYC).", "VASP, SCAN relaxation (4 atoms, 500 k-points, 3 steps): 3.1 min on 4 vCPUs (AMD EPYC).", "VASP, SCAN relaxation (4 atoms, 2,048 k-points, 3 steps): 3.5 min on 16 vCPUs (AMD EPYC).", "VASP, SCAN single point with band energies (4 atoms, 686 k-points, bands at 342 k-points): 7.9 min on 4 vCPUs (AMD EPYC).", "Together these used 1.9 vCPU-hours."]}}